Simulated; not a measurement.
{"formula": "La3Cr2N6", "space_group": "I4/mmm", "property": "magnetic ground state among collinear orders", "method": {"name": "r²SCAN", "program": "dft", "known_error": "On metals of V to Ni other than oxides and halides in our tests, it told rightly whether a magnet has a net moment or is an antiferromagnet in 82 of 96, made strong magnets' net moments 14% too large on average, and gave moments to 13 of 22 that have no magnetic order."}, "notes": ["The moments are spins alone, and a site's is that within a sphere whose radius is about 0.4 of its atom's shortest bond.", "A label such as N2 counts that element's sites, in the structure's order.", "r²SCAN can give a metal moments that are too large, or that the real one lacks, and can choose the wrong order."], "caution": "Some of these results are doubtful; see the notes after them.", "structure": {"cell": {"a": 3.846, "c": 20.057}, "sites": [["La", "2a", 0, 0, 0], ["La", "4e", 0, 0, 0.1802], ["Cr", "4e", 0, 0, 0.3982], ["N", "4e", 0, 0, 0.3066], ["N", "8g", 0, 0.5, 0.0865]], "relaxed_in": "r²SCAN", "starting_structure": "a calculated one from the Materials Project"}, "values": {"magnetic_order": "antiferromagnetic", "kind_of_order_is_decided_in_this_method": true, "net_moment_μB_per_formula_unit": 0.0, "site_moments_μB": {"Cr": [1.23, -1.23], "N2": [0.13, -0.13]}, "list_of_orders": [{"order": "spins opposed in none of the Cr–Cr pairs at 3.85 Å, none at 4.11 Å and all at 6.51 Å", "energy_meV_per_magnetic_atom": -7.0}, {"order": "the ground state's order (spins opposed in none of the Cr–Cr pairs at 3.85 Å, all at 4.11 Å and all at 6.51 Å)", "energy_meV_per_magnetic_atom": -6.7}, {"order": "parallel spins", "energy_meV_per_magnetic_atom": 0}, {"order": "spins opposed in none of the Cr–Cr pairs at 3.85 Å, all at 4.11 Å and none at 6.51 Å", "energy_meV_per_magnetic_atom": 1.7}, {"order": "spins opposed in all of the Cr–Cr pairs at 3.85 Å, all at 4.11 Å and half at 6.51 Å", "energy_meV_per_magnetic_atom": 48}]}, "ground_state": {"method": "r²SCAN", "program": "dft", "energy_above_hull_meV_per_atom": 111}, "notes_on_the_results": {"notes": ["By their coarse meshes of k-points, the list's energies can be several meV off.", "Spins are parallel out to 3.85 Å, and opposed in all of the Cr–Cr pairs at 4.08 Å and in none at 5.44 Å. The spins form alternating (001) layers, 4.1 to 5.9 Å apart. The pairs that N bridges at over 140° are Cr–N–Cr at 3.85 Å (162°), all parallel.", "This is the lowest state found from 19 collinear starts. The list's distances and energies, per Cr, are from rougher runs with fewer k-points, on the structure relaxed from parallel spins. With the two compared states relaxed and with the full k-points, this state lies 7.1 meV per Cr below parallel spins. The order that is lowest in the list has no final run to set against this one, so the pattern of the opposed spins is in doubt. The list leaves out further states, from +35 up."]}}